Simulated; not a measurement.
{"formula": "Sc3Ni8In", "space_group": "R3m", "property": "electric field gradients and quadrupole couplings", "method": {"name": "r²SCAN", "program": "our DFT code", "known_error": "In our tests on 74 crystals, 83 quadrupole couplings of various elements lay typically 10% from the measured ones, and within 25% four times in five, though small ones can be far off."}, "notes": ["The gradients are for atoms at rest. Vzz is the tensor's principal value of largest size. A coupling is the size of eQVzz/h, for the isotope's tabulated quadrupole moment Q (Stone, IAEA, INDC(NDS)-0833, 2021). A site's number counts its element's sites in the structure's order.", "Spin–orbit coupling is left out, which can move the gradients at and beside In. In our tests it moved some heavy elements' by next to nothing, and Bi's in Bi₂Se₃ by over half.", "The gradient at Ni1, Ni2, Ni3 and Ni4 is less sure than the known error says. In our repeats of gradients over 0.3 × 10²¹ V/m² that passed our other checks, our DFT code's and VASP's sizes differed by over a quarter at 17 of 48 sites of Ni and 12 of 44 of Ir, against 4% of all others."], "caution": "Some of these results are doubtful; see the notes after them.", "values": {"sites": {"Sc1": {"Vzz_1e21_V_per_m2": 0.17, "asymmetry": 0.0, "isotope": "45Sc", "quadrupole_coupling_size_MHz": 0.907, "highest_NQR_line_MHz": 0.194}, "Sc2": {"Vzz_1e21_V_per_m2": -0.44, "asymmetry": 0.0, "isotope": "45Sc", "quadrupole_coupling_size_MHz": 2.36, "highest_NQR_line_MHz": 0.505}, "Sc3": {"Vzz_1e21_V_per_m2": 0.03}, "Ni1": {"Vzz_1e21_V_per_m2": -3.59, "asymmetry": 0.0, "isotope": "61Ni", "quadrupole_coupling_size_MHz": 14.1, "highest_NQR_line_MHz": 7.03}, "Ni2": {"Vzz_1e21_V_per_m2": -4.12, "asymmetry": 0.0, "isotope": "61Ni", "quadrupole_coupling_size_MHz": 16.1, "highest_NQR_line_MHz": 8.07}, "Ni3": {"Vzz_1e21_V_per_m2": -4.35, "asymmetry": 0.06, "isotope": "61Ni", "quadrupole_coupling_size_MHz": 17.0, "highest_NQR_line_MHz": 8.52}, "Ni4": {"Vzz_1e21_V_per_m2": -4.11, "asymmetry": 0.16, "isotope": "61Ni", "quadrupole_coupling_size_MHz": 16.1, "highest_NQR_line_MHz": 8.09}, "In": {"Vzz_1e21_V_per_m2": 1.33, "asymmetry": 0.0, "Vzz_axis": "along c (towards a neighbouring Sc)", "isotope": "115In", "quadrupole_coupling_size_MHz": 24.8, "highest_NQR_line_MHz": 4.13}}}, "structure": {"cell": {"a": 4.836, "c": 23.757}, "sites": [["Sc", "3a", 0, 0, 0], ["Sc", "3a", 0, 0, 0.1263], ["Sc", "3a", 0, 0, 0.5049], ["Ni", "3a", 0, 0, 0.3145], ["Ni", "3a", 0, 0, 0.8142], ["Ni", "9b", 0.1665, 0.8335, 0.3988], ["Ni", "9b", 0.1675, 0.8325, 0.8971], ["In", "3a", 0, 0, 0.6284]], "relaxed_in": "r²SCAN", "starting_structure": "a calculated one from the Alexandria database"}, "ground_state": {"method": "r²SCAN", "program": "our DFT code", "energy_above_hull_meV_per_atom": 0, "magnetic_order": "none"}, "notes_on_the_results": {"notes": ["By Löwdin's projections, In's p orbital along the axis of Vzz holds 0.88 electrons, and the two across it 0.91 each on average. These counts move charge from anions to cations, so they compare only between sites with like neighbours, and to about 0.03 electron. In our tests an imbalance of under 0.2 electron followed the gradient poorly.", "At Sc1, Sc2, Sc3, Ni1, Ni2, Ni3 and Ni4, a coarser mesh of k-points may change the gradient by up to a quarter, or by 0.04 × 10²¹ V/m² where it is small.", "At Sc3 the asymmetry comes out as 0.00, and 45Sc's coupling and highest NQR line as 0.143 and 0.031 MHz. Only Vzz is given as a value, and it shows only that the gradient is near zero, since in a metal so small a one may be mostly the k-mesh's noise."]}, "run_times": {"this_property": ["Our DFT code, r²SCAN single point with electric field gradients (12 atoms, 1,323 k-points): 34 s on 16 vCPUs (AMD EPYC).", "Our DFT code, r²SCAN single point with electric field gradients (12 atoms, 500 k-points): 46 s on 4 vCPUs (AMD EPYC).", "Our DFT code, r²SCAN single point (12 atoms, 500 k-points): 58 s on 4 vCPUs (AMD EPYC).", "Together these used 16 vCPU-minutes."]}}